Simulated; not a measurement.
{"formula": "WMoSe2S2", "space_group": "P-3m1", "property": "spin–orbit splittings at the band edges", "method": {"name": "r²SCAN with spin–orbit coupling", "program": "dft", "known_error": "In our tests on 11 semiconductors with no atom heavier than tellurium, r²SCAN's split-off energies were typically 5% under the measured ones (in Carrier and Wei, arXiv:cond-mat/0403409), while its gaps are usually too narrow, and its spin splittings have had only one test against measurement (Sakano et al., arXiv:1205.3005)."}, "notes": ["The bands, and so the gap, were made self-consistent with spin–orbit coupling, with no atom moved.", "The crystal has an inversion, which with time reversal keeps every level twofold, so no band's spins are split."], "caution": "The crystal's structure or ground state is in some doubt; see the notes after the results.", "structure": {"cell": {"a": 3.232, "c": 25.626}, "sites": [["W", "2d", "1/3", "2/3", 0.1209], ["Mo", "2d", "1/3", "2/3", 0.6291], ["Se", "2d", "1/3", "2/3", 0.3052], ["Se", "2d", "1/3", "2/3", 0.4366], ["S", "2d", "1/3", "2/3", 0.8189], ["S", "2d", "1/3", "2/3", 0.9393]], "relaxed_in": "r²SCAN+rVV10", "starting_structure": "a calculated one from the Alexandria database"}, "values": {"r²SCAN_gap_without_the_coupling_eV": 0.9, "r²SCAN_gap_with_the_coupling_eV": 0.86, "valence_top_at": "Γ", "conduction_bottom_at": "K", "valence_spin_splitting_meV": 0, "valence_spin_splitting_coefficient_α_eV_Å": 0, "conduction_spin_splitting_meV": 0, "conduction_spin_splitting_coefficient_α_eV_Å": 0}, "measured": ["Measured on MoW(SeS)2 (alloy, P63/mmc): optical gap 1.74 eV (nanostructure, UV-Vis absorbance)."], "ground_state": {"method": "r²SCAN+rVV10", "program": "dft", "energy_above_hull_meV_per_atom": 13, "magnetic_order": "none"}, "notes_on_the_results": {"notes": ["Without the coupling, neither edge is a threefold level that lies clear of the other bands, so no split-off energy is given.", "The remaining notes are on the crystal's structure and ground state.", "The crystal's relaxation began in space group P3m1 with 12 atoms in the primitive cell, and ended within 0.03 Å of the higher symmetry of space group P-3m1.", "At its size, the gap in r²SCAN+rVV10 is typically 20 to 40% too narrow, by our tests, and can be under half the real one."]}, "run_times": {"this_property": ["r²SCAN single point, 2 runs (12 atoms): 10 s (49 k-points) and 14 s (225 k-points) on 4 vCPUs (AMD EPYC).", "r²SCAN single point with band energies (12 atoms, 144 k-points, bands at 122 k-points): 11 s on 16 vCPUs (AMD EPYC).", "r²SCAN single point with band energies (12 atoms, 144 k-points, bands at 21 k-points): 17 s on 4 vCPUs (AMD EPYC).", "r²SCAN+SOC single point with band energies (12 atoms, 144 k-points, with a search for the band edges over many further k-points): 40 s on 16 vCPUs (AMD EPYC).", "Together these used 16 vCPU-minutes."]}}